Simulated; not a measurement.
{"formula": "NiRh2B", "space_group": "Pnma", "property": "electric field gradients and quadrupole couplings", "method": {"name": "r²SCAN", "program": "our DFT code", "known_error": "In our tests on 74 crystals, none a known magnet or with a U, 83 quadrupole couplings lay typically 10% from the measured ones, but small ones can be far off, and in four salts with nearly degenerate d orbitals Fe's Mössbauer splittings were mostly 1.6 to 3 times too large."}, "notes": ["The gradients are for atoms at rest. Vzz is the tensor's principal value of largest size. A coupling is the size of eQVzz/h, for the isotope's tabulated quadrupole moment Q (Stone, IAEA, INDC(NDS)-0833, 2021).", "The gradient at Ni is less sure than the known error says. In our repeats of gradients over 0.3 × 10²¹ V/m² that passed our other checks, our DFT code's and VASP's sizes differed by over a quarter at 17 of 48 sites of Ni and 12 of 44 of Ir, against 4% of all others.", "The gradients are those of the magnetic state, whose order, uneven filling of the orbitals or slight distortion can give a site a gradient or an asymmetry that the structure's symmetry forbids. Where it makes a site's atoms differ, the largest is given. An NQR line leaves out the hyperfine field of that order, which would split it.", "The remaining notes are on the crystal's structure and ground state.", "r²SCAN can give a metal moments that are too large, or that the real one lacks, and can choose the wrong order."], "caution": "Some of these results are doubtful; see the notes after them.", "structure": {"cell": {"a": 5.661, "b": 5.65, "c": 5.701}, "sites": [["Ni", "4c", 0.002, 0.25, -0.001], ["Rh", "8d", 0.1657, 0.002, 0.6726], ["B", "4c", 0.1184, 0.25, 0.3777]], "relaxed_in": "r²SCAN", "starting_structure": "a calculated one from the Alexandria database"}, "values": {"sites": {"Ni": {"Vzz_1e21_V_per_m2": -0.51, "asymmetry": 0.37, "isotope": "61Ni", "quadrupole_coupling_size_MHz": 2.01, "highest_NQR_line_MHz": 1.03}, "Rh": {"Vzz_1e21_V_per_m2": -2.75, "asymmetry": 0.7}, "B": {"Vzz_1e21_V_per_m2": -0.25, "asymmetry": 0.55, "Vzz_axis": "along b", "isotope": "11B", "quadrupole_coupling_size_MHz": 0.247, "highest_NQR_line_MHz": 0.13}}}, "ground_state": {"method": "r²SCAN", "program": "our DFT code", "energy_above_hull_meV_per_atom": 21, "magnetic_order": "ferromagnetic"}, "notes_on_the_results": {"notes": ["By Löwdin's projections, B's p orbital along the axis of Vzz holds 0.88 electrons, and the two across it 0.86 each on average. These counts move charge from anions to cations, so they compare only between sites with like neighbours, and to about 0.03 electron. In our tests an imbalance of under 0.2 electron followed the gradient poorly.", "At Ni and Rh, a coarser mesh of k-points may change the gradient by up to a quarter, or by 0.04 × 10²¹ V/m² where it is small."]}, "run_times": {"this_property": ["Our DFT code, r²SCAN single point with electric field gradients, 2 runs (16 atoms, spin-polarised): 63 s (490 k-points) and 2.4 min (1,024 k-points) on 16 vCPUs (Intel Xeon).", "Our DFT code, r²SCAN single point (16 atoms, 504 k-points, spin-polarised): 76 s on 16 vCPUs (Intel Xeon).", "Together these used 75 vCPU-minutes."]}}